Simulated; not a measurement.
{"title": "Nb dissolved in W₂C", "series": ["Guests in W₂C, between the sites", "Guests in W₂C, on the W site", "Nb in conducting carbides, between the sites", "Nb in conducting carbides, on a metal's site"], "method": "Plane-wave PAW DFT in our DFT code, in a neutral periodic cell of the ideal crystal, of fixed size, at 0 K, with no zero-point energy or spin–orbit coupling. The learned potential PET-OMat-S 1.0 proposed starting structures, and gives none of the values. r²SCAN relaxed them with quicker settings: a 2×2×2 k-mesh, a smearing of 0.2 eV, coarser grids, larger cores for a host's late metals, and plane waves that fade out around 390 eV. r²SCAN's energies are single points at those structures, on a 6×6×6 mesh (interpolated from a coarser one) with that cutoff at 390 eV and a search for lower electronic and magnetic states, and are extrapolated from a smearing of 0.1 eV to none. PBEsol, RPBE and optB86b-vdW gave single points on the coarse mesh, with spin only where r²SCAN has moments and with those structures stretched to each one's own lattice, and take r²SCAN's correction for the mesh.", "definitions": "A solution energy is that of putting one guest atom in the crystal, and is positive where that costs energy. The guest comes from body-centred cubic Nb. A removed host atom goes to a reservoir at either of two limits. Each is where the host meets that pure element (body-centred cubic W; diamond) or, if that comes first, where the other element's vacancies cost nothing. Each method has its own limits, which are named as in r²SCAN. These are outer bounds, which ignore antisites, the host's other compounds and any that the guest would form. A relaxation volume is by how much the defect would swell the crystal at a fixed shape (which the bulk modulus also assumes), from the cell's pressure. The strain energy is roughly what that swelling would take off the solution energy, and hasn't been taken off. A route's highest saddle includes the making of any vacancy, and so is its activation energy in equilibrium, along its easiest direction. Routes and sites that aren't listed aren't compared, and may be lower.", "known_errors": "These solution energies haven't been checked against measurements. Interstitials' barriers in compounds haven't been checked against measurements. In compounds, activation energies were on average 51% off the measured ones, and 9 of 10 were too high. That misses our mark for the values. In tests, a final mesh 1.6 times as dense moved 9 solution energies by 0.03 eV on average (0.9% of their size, and 0.06 eV at most). Cells of twice the size moved 15 solution energies by 0.05 eV on average (1.4% of their size, and 0.19 eV at most). VASP in our DFT code's place moved 9 solution energies by 0.01 eV on average (0.3% of their size, and 0.03 eV at most).", "host": {"name": "W₂C", "structure": "ε-Fe₂N type, a hexagonal metal with half its octahedral holes filled", "space_group": "P-31m (162)", "r²SCAN lattice constants, Å": [5.226, 5.226, 4.745], "r²SCAN bulk modulus, GPa": 352, "supercell": "108 sites, at least 11.48 Å from their images", "formation energy, eV per atom": {"r²SCAN": -0.03, "PBEsol": -0.08, "RPBE": -0.05, "optB86b-vdW": -0.07}, "r²SCAN mean Bader charges, e": {"W": 0.89, "C": -1.78}, "r²SCAN chemical potentials, in eV from the pure elements'": {"W-rich": {"W": 0.0, "C": -0.08}, "C-rich": {"W": -0.04, "C": 0.0}}}, "sites": {"on the W site": {"solution energy, eV": {"against pure W": {"r²SCAN": -1.13, "PBEsol": -0.99, "RPBE": -1.02, "optB86b-vdW": -1.01}, "W-rich": {"r²SCAN": -1.13, "PBEsol": -1.01, "RPBE": -1.05, "optB86b-vdW": -1.03}, "C-rich": {"r²SCAN": -1.18, "PBEsol": -1.12, "RPBE": -1.1, "optB86b-vdW": -1.11}}, "agreement": "r²SCAN, PBEsol, RPBE and optB86b-vdW put its value against pure W from -1.13 to -0.99 eV, a spread of 12% of r²SCAN's value.", "in r²SCAN": {"guest's nearest atoms' distances, Å": {"C": [2.14, 2.15, 2.15]}, "guest's Bader charge, e": 1.33, "guest's Bader volume, Å³": 12.4, "guest's moment, μB": 0.0, "relaxation volume, Å³": 1.9, "those distances in the perfect crystal, Å": {"C": [2.1, 2.12, 2.12]}, "guest's distance from the site, Å": 0.03, "largest move of a host atom, Å": 0.04, "strain energy of the fixed cell, eV": 0.0, "atoms around the guest (x y z from it, Å)": "C -0.90 -1.55 1.17; C -0.89 1.52 -1.24; C 1.76 -0.01 -1.24; W 0.87 1.51 2.34; W -1.76 -0.03 2.34; W 0.85 -1.53 2.34; W 0.86 1.50 -2.42; W 0.88 -1.52 -2.44; W -1.76 0.00 -2.44; W 2.62 1.50 -0.02; W -0.01 3.02 -0.02; W -2.64 1.51 -0.03; W 2.63 -1.53 -0.03; W 0.00 -3.05 0.00; W -2.64 -1.53 0.00"}}, "added, as an interstitial": {"solution energy, eV": {"r²SCAN": 5.3, "PBEsol": 5.4, "RPBE": 5.33, "optB86b-vdW": 5.17}, "agreement": "r²SCAN, PBEsol, RPBE and optB86b-vdW put it from 5.17 to 5.40 eV, a spread of 4% of r²SCAN's value.", "in r²SCAN": {"form": "The guest is on a site of W, 0.04 Å from its centre. Empty or shared site: W (4.3 Å from the guest). An atom of W (2.8 Å from the guest) lies off the sites, 2.17 Å from an atom of C. An atom of W (5.1 Å from the guest) lies off the sites, 2.26 Å from an atom of C.", "guest's nearest atoms' distances, Å": {"C": [2.15, 2.15, 2.16], "W": [2.75]}, "guest's Bader charge, e": 1.36, "guest's Bader volume, Å³": 12.2, "guest's moment, μB": 0.0, "relaxation volume, Å³": 18.9, "atoms around the guest (x y z from it, Å)": "C -1.76 -0.02 1.24; C 0.90 1.51 1.24; C 0.95 -1.64 -1.03; W 1.23 -2.13 1.24; W -0.86 1.50 -2.33; W -0.79 -1.54 -2.37; W 1.73 -0.09 -2.37; W -0.88 1.53 2.41; W -2.62 1.49 0.05; W 0.02 3.02 0.05; W -2.70 -1.52 0.06; W 2.67 1.58 0.06; W -1.06 -1.50 2.51; W 1.83 0.17 2.51; W -0.41 -3.21 -0.25; W 2.98 -1.25 -0.25", "strain energy of the fixed cell, eV": 0.29}}}, "compared": {"W-rich": {"lowest of these sites": {"r²SCAN": "W site", "PBEsol": "W site", "RPBE": "W site", "optB86b-vdW": "W site"}, "each route's highest saddle over the guest on its lowest site, eV": {"as an interstitial": {"r²SCAN": 8.11, "PBEsol": 8.09, "RPBE": 7.97, "optB86b-vdW": 7.81}, "by W vacancies": {"r²SCAN": 4.44, "PBEsol": 4.98, "RPBE": 4.37, "optB86b-vdW": 4.7}}, "lowest of these routes": {"r²SCAN": "by W vacancies", "PBEsol": "by W vacancies", "RPBE": "by W vacancies", "optB86b-vdW": "by W vacancies"}}, "C-rich": {"lowest of these sites": {"r²SCAN": "W site", "PBEsol": "W site", "RPBE": "W site", "optB86b-vdW": "W site"}, "each route's highest saddle over the guest on its lowest site, eV": {"as an interstitial": {"r²SCAN": 8.15, "PBEsol": 8.19, "RPBE": 8.02, "optB86b-vdW": 7.88}, "by W vacancies": {"r²SCAN": 4.4, "PBEsol": 4.88, "RPBE": 4.32, "optB86b-vdW": 4.62}}, "lowest of these routes": {"r²SCAN": "by W vacancies", "PBEsol": "by W vacancies", "RPBE": "by W vacancies", "optB86b-vdW": "by W vacancies"}}}, "run_times": ["r²SCAN relaxation of the perfect supercell, in our DFT code (108 atoms): 67 s on 16 vCPUs (AMD EPYC).", "r²SCAN single points at the full cutoff, on the fine mesh with a search for lower electronic states, and on the coarse mesh, in our DFT code (108 atoms): 390 s on 32 vCPUs (AMD EPYC).", "single points in PBEsol, RPBE, optB86b-vdW, in our DFT code (108 atoms): 149 s on 8 vCPUs (AMD EPYC).", "relaxations of a reference crystal or molecule in each functional, in our DFT code, 8 runs (1 to 9 atoms): 4 to 70 s each on 8 vCPUs (AMD EPYC).", "a search for single sites' forms with the learned potential PET-OMat-S 1.0, which only proposes structures (108 atoms): 53 s on 4 vCPUs (AMD EPYC).", "r²SCAN relaxations of one site, in our DFT code (108 atoms): 206 s on 8 vCPUs (AMD EPYC 9755).", "r²SCAN single points at the full cutoff, on the fine mesh with a search for lower electronic states, and on the coarse mesh, in our DFT code, 7 runs (108 to 109 atoms): 28 to 34 s each on one H100.", "single points in PBEsol, RPBE, optB86b-vdW, in our DFT code, 2 runs (108 to 109 atoms): 10 to 29 s each on one H100.", "a search for forms and paths with the learned potential PET-OMat-S 1.0, which only proposes structures, 2 runs (109 atoms): 1,039 to 2,036 s each on 8 vCPUs (AMD EPYC, Intel Xeon).", "a stretch of the search for the lowest path, which is many r²SCAN relaxations and elastic bands, in our DFT code (109 atoms): 570 s on one H100."]}